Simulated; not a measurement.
{"formula": "Cs2RbCoH6", "space_group": "Fm-3m", "property": "spin–orbit splittings at the band edges", "method": {"name": "r²SCAN with spin–orbit coupling", "program": "dft", "known_error": "In our tests on 11 semiconductors with no atom heavier than tellurium, r²SCAN's split-off energies were typically 5% under the measured ones (in Carrier and Wei, arXiv:cond-mat/0403409), while its gaps are usually too narrow, and its spin splittings have had only one test against measurement (Sakano et al., arXiv:1205.3005)."}, "notes": ["The bands, and so the gap, were made self-consistent with spin–orbit coupling, with no atom moved.", "The crystal has an inversion, which with time reversal keeps every level twofold, so no band's spins are split.", "The remaining notes are on the crystal's structure and ground state.", "The gap in r²SCAN is typically 20 to 30% too narrow, by our tests."], "values": {"r²SCAN_gap_without_the_coupling_eV": 2.32, "r²SCAN_gap_with_the_coupling_eV": 2.27, "valence_top_at": "Γ", "conduction_bottom_at": "X", "valence_split_off_energy_eV": 0.086, "valence_spin_splitting_meV": 0, "valence_spin_splitting_coefficient_α_eV_Å": 0, "conduction_spin_splitting_meV": 0, "conduction_spin_splitting_coefficient_α_eV_Å": 0}, "structure": {"cell": {"a": 8.766}, "sites": [["Cs", "8c", 0.25, 0.25, 0.25], ["Rb", "4a", 0, 0, 0], ["Co", "4b", 0.5, 0.5, 0.5], ["H", "24e", 0.321, 0, 0]], "relaxed_in": "r²SCAN", "starting_structure": "a calculated one from the Alexandria database"}, "ground_state": {"method": "r²SCAN", "program": "dft", "energy_above_hull_meV_per_atom": 0, "magnetic_order": "none"}, "notes_on_the_results": {"notes": ["Without the coupling, the valence edge at Γ is a threefold level. With it, the edge there is twofold, counting spins, and a fourfold level lies 86 meV lower, which is the split-off energy. The coupling has the reverse of its sign in p orbitals, so papers often give this energy a minus sign.", "Without the coupling, the conduction edge isn't a threefold level that lies clear of the other bands, so it gets no split-off energy."]}, "run_times": {"this_property": ["r²SCAN+SOC single point with band energies (10 atoms, 4×4×4 k-mesh, with a search for the band edges over many further k-points): 4 s on 16 vCPUs (AMD EPYC)."]}}